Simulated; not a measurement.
{"material": "amorphous Zr₀.₉Sr₀.₁O₁.₉ on monolayer MoTe₂", "family": "amorphous insulators on monolayer channels", "design": {"channel": "MoTe2", "host": "Zr", "guest": "Sr", "share": 0.1, "nitrogen": 0}, "what": "one periodic stack of amorphous Zr₀.₉Sr₀.₁O₁.₉ and monolayer MoTe₂, with two interfaces", "formula": "Mo12Sr5Zr42H8O93Te24", "method": "A stack is periodic, with one perfect trigonal prismatic sheet of 12 formula units between the two faces of a film of the insulator. The film was melted and quenched alone by the learned potential PET-MAD, with every mass set to 25 u, and four hydrogens on each face, which extra anions balance (two H₂O in an oxide). Restraints kept it within 21 Å, the anions apart, and each hydrogen on an anion near its face. That potential, with D3's dispersion, laid the sheet on the film and set the stack's height. Then r²SCAN+rVV10 relaxed its atoms for up to about eight steps at Γ, and r²SCAN at one other k-point lined up the sheet and the film's middle by the potentials at their atoms. The insulator's edges are medians over 6 cells of the glass alone, which PET-MAD quenched and r²SCAN relaxed. They are from PBE0 with 1/ε∞ of exact exchange, in one snapshot of PET-MAD's zero-point and 300 K vibrations. The sheet is cut from the 2H crystal, as r²SCAN+rVV10 relaxes that. Its edges are the free sheet's in HSE06, each moved as spin–orbit coupling moves r²SCAN's. The code is our DFT code, but for the crystal, the spin–orbit shifts and the glass's ε∞, which are VASP's.", "check_against_measurements": {"summary": "This method failed its check, against 20 barriers for holes by photoemission on MoS₂ and WS₂ of one or more layers. A change of insulator was 1.31 eV off (root mean square), where 0.5 was allowed and predicting no change gives 1.28. The values were 1.0 eV off, and the worst, one each of TiO₂ and ZnO, 2.5 eV. Three changes of channel on silica were 0.95 eV off, against 0.57. Six conduction edges by internal photoemission were from 0.4 eV too low to 1.4 eV too high. These figures are from before hydrogen was tethered to the anions in the melt. The channel's gap, which the barrier for electrons subtracts, is unchecked, as are the density, the permittivity and the bonds.", "properties": {}}, "caveats": ["The barriers rest on the dipoles of the film's faces, which the potential and the assumed amount of hydrogen set, and the standard errors leave that out. The potential feels no long-range field, and nothing keeps a film unpolarised. So a stack's barriers are for the film's middle, between faces whose own can differ by 2 eV. An insulator that is grown on a sheet may meet it quite differently, and its screening of the sheet's gap isn't included.", "A stack has a gap if r²SCAN gives it over 0.3 eV at its one k-point. The others are averaged in, and the mean is unsound if they are the majority.", "By our own rule, a cell is partly crystallised if its cations' strongest Bragg peak is over half a perfect crystal's. Glassy ones have 0.15 to 0.4 of it, and some lie between.", "The hybrid's gaps of these glasses can miss those of real films by about 2 eV either way. Silica's is 9.9 eV against a measured 8.9 (Afanas'ev and Stesmans, 2000).", "The quick quench leaves defects in some films, such as molecules of water, or silicon with under four anions."], "this_stack": {"electron_barrier_ev": 1.7, "hole_barrier_ev": 2.5, "r2scan_gap_at_one_k_point_ev": 1.514}, "mean_of_all_stacks": {"electron_barrier_ev": 1.732, "hole_barrier_ev": 2.469, "percent_with_a_gap": 100.0}, "partly_crystallised": false, "strongest_bragg_peak_of_the_cations": 0.208, "closest_pair_across_without_hydrogen": {"atoms": "Te–O", "angstrom": 2.96}, "hydrogens_on_no_anion": 0, "oxygens_with_two_or_more_hydrogens": 0, "quench_ps": 14.1, "structure_from_learned_potential": {"lattice_angstrom": [[12.271, 0.0, 0.0], [-6.135, 10.627, 0.0], [0.0, 0.0, 23.508]], "sites_fractional": [["Mo", 0.1579, 0.6527, 0.0644], ["Te", 0.8242, 0.3195, 0.9867], ["Te", 0.827, 0.3187, 0.1393], ["Mo", 0.3254, 0.9865, 0.0645], ["Te", 0.9917, 0.6526, 0.9879], ["Te", 0.9916, 0.6517, 0.1414], ["Mo", 0.1593, 0.1529, 0.0615], ["Te", 0.8246, 0.8149, 0.9891], ["Te", 0.8242, 0.8193, 0.1409], ["Mo", 0.3243, 0.4857, 0.0628], ["Te", 0.9894, 0.1508, 0.9859], ["Te", 0.9927, 0.1542, 0.1358], ["Mo", 0.4911, 0.8189, 0.0643], ["Te", 0.1584, 0.4876, 0.9864], ["Te", 0.1581, 0.4856, 0.1398], ["Mo", 0.4898, 0.3183, 0.0632], ["Te", 0.1575, 0.9828, 0.9872], ["Te", 0.1593, 0.9883, 0.1401], ["Mo", 0.6568, 0.6514, 0.0653], ["Te", 0.3247, 0.3194, 0.9854], ["Te", 0.3227, 0.3186, 0.1391], ["Mo", 0.823, 0.9838, 0.063], ["Te", 0.4926, 0.6533, 0.9874], ["Te", 0.4888, 0.6513, 0.1408], ["Mo", 0.6583, 0.1523, 0.0636], ["Te", 0.3248, 0.8201, 0.9885], ["Te", 0.325, 0.8197, 0.1409], ["Mo", 0.8255, 0.4857, 0.0641], ["Te", 0.4906, 0.1511, 0.9876], ["Te", 0.4926, 0.1538, 0.1403], ["Mo", 0.9917, 0.8181, 0.0651], ["Te", 0.6585, 0.4864, 0.9881], ["Te", 0.6563, 0.4821, 0.1402], ["Mo", 0.9922, 0.321, 0.0621], ["Te", 0.657, 0.9847, 0.9871], ["Te", 0.6577, 0.9852, 0.1399], ["O", 0.7156, 0.6026, 0.2756], ["O", 0.6175, 0.9885, 0.348], ["Zr", 0.0319, 0.2528, 0.7721], ["O", 0.1972, 0.2494, 0.729], ["O", 0.7139, 0.1054, 0.7015], ["Zr", 0.8928, 0.9652, 0.8071], ["O", 0.9078, 0.6523, 0.7334], ["O", 0.7107, 0.3208, 0.2653], ["Zr", 0.1013, 0.267, 0.5499], ["Sr", 0.8452, 0.4472, 0.3978], ["Zr", 0.6677, 0.6205, 0.4862], ["O", 0.8088, 0.9768, 0.5821], ["Zr", 0.184, 0.5796, 0.8013], ["Zr", 0.6696, 0.108, 0.4281], ["O", 0.3781, 0.1286, 0.8033], ["O", 0.7278, 0.8204, 0.7756], ["Zr", 0.6916, 0.2223, 0.5455], ["O", 0.9119, 0.8689, 0.497], ["Zr", 0.6984, 0.8616, 0.3733], ["O", 0.4139, 0.3488, 0.7891], ["O", 0.4684, 0.6135, 0.5303], ["O", 0.8022, 0.1563, 0.493], ["O", 0.8554, 0.4326, 0.6787], ["O", 0.9867, 0.3929, 0.8145], ["O", 0.0318, 0.1726, 0.6259], ["O", 0.927, 0.8182, 0.8053], ["O", 0.4263, 0.1822, 0.4996], ["O", 0.5848, 0.3465, 0.6969], ["Zr", 0.8908, 0.4866, 0.7629], ["Zr", 0.0718, 0.7911, 0.7747], ["Zr", 0.1963, 0.0329, 0.3776], ["Zr", 0.1241, 0.0883, 0.6676], ["O", 0.4931, 0.0888, 0.4036], ["O", 0.3651, 0.8321, 0.4985], ["O", 0.5119, 0.7002, 0.6517], ["Zr", 0.9618, 0.7524, 0.4579], ["O", 0.7833, 0.8538, 0.3028], ["Zr", 0.3331, 0.5982, 0.3544], ["O", 0.9978, 0.8739, 0.2642], ["O", 0.0394, 0.3898, 0.5606], ["O", 0.1526, 0.3329, 0.4677], ["Zr", 0.0822, 0.9744, 0.5397], ["Zr", 0.6745, 0.0994, 0.7853], ["O", 0.5135, 0.4527, 0.4621], ["O", 0.6899, 0.6285, 0.5725], ["O", 0.6815, 0.2871, 0.4633], ["O", 0.6353, 0.3999, 0.3658], ["O", 0.0588, 0.7897, 0.5302], ["Zr", 0.608, 0.4651, 0.6306], ["O", 0.4345, 0.3214, 0.2726], ["Zr", 0.3614, 0.5519, 0.6117], ["O", 0.0147, 0.098, 0.508], ["Zr", 0.4381, 0.9188, 0.5878], ["Zr", 0.8734, 0.7517, 0.3248], ["O", 0.2576, 0.8603, 0.7913], ["Zr", 0.5147, 0.2921, 0.4322], ["Zr", 0.3368, 0.4577, 0.4745], ["O", 0.3354, 0.6595, 0.7419], ["O", 0.8074, 0.9381, 0.8826], ["O", 0.5162, 0.7193, 0.3929], ["O", 0.0244, 0.9283, 0.6232], ["O", 0.9566, 0.6381, 0.326], ["Zr", 0.1331, 0.7013, 0.3599], ["Zr", 0.617, 0.4038, 0.2838], ["Zr", 0.6639, 0.7925, 0.6], ["O", 0.1555, 0.0045, 0.7505], ["O", 0.7098, 0.4886, 0.7955], ["O", 0.3468, 0.507, 0.2889], ["O", 0.6367, 0.9325, 0.4497], ["O", 0.5497, 0.0577, 0.5107], ["O", 0.712, 0.6338, 0.6806], ["O", 0.6051, 0.1845, 0.8469], ["O", 0.0733, 0.1316, 0.829], ["O", 0.1466, 0.8052, 0.6936], ["Zr", 0.241, 0.1704, 0.7947], ["O", 0.1934, 0.0107, 0.4641], ["Zr", 0.7049, 0.1562, 0.2898], ["O", 0.697, 0.3701, 0.5933], ["O", 0.0281, 0.8531, 0.3803], ["Zr", 0.3366, 0.9919, 0.7304], ["O", 0.8095, 0.2285, 0.6113], ["Zr", 0.5612, 0.7822, 0.7351], ["O", 0.6801, 0.79, 0.5007], ["O", 0.5349, 0.6098, 0.7664], ["O", 0.7672, 0.7312, 0.3995], ["O", 0.9558, 0.0555, 0.7225], ["O", 0.3203, 0.7097, 0.5978], ["Zr", 0.7453, 0.6582, 0.7622], ["Zr", 0.4274, 0.9538, 0.3345], ["O", 0.9641, 0.2791, 0.7025], ["O", 0.2796, 0.997, 0.3036], ["O", 0.0509, 0.6488, 0.4348], ["O", 0.4705, 0.3524, 0.5817], ["O", 0.5155, 0.0564, 0.2688], ["O", 0.2682, 0.8908, 0.3961], ["O", 0.3227, 0.4275, 0.3876], ["Sr", 0.9628, 0.0571, 0.2665], ["O", 0.0778, 0.5481, 0.7254], ["O", 0.562, 0.916, 0.7843], ["O", 0.849, 0.1249, 0.8029], ["O", 0.3101, 0.1084, 0.6699], ["O", 0.8192, 0.1277, 0.2498], ["O", 0.7069, 0.8931, 0.6753], ["Zr", 0.2261, 0.694, 0.6735], ["Zr", 0.3588, 0.9916, 0.4744], ["Zr", 0.8232, 0.9879, 0.4943], ["O", 0.2859, 0.6688, 0.8691], ["O", 0.8536, 0.0129, 0.4052], ["O", 0.315, 0.6057, 0.4526], ["O", 0.144, 0.5453, 0.3582], ["O", 0.3872, 0.8906, 0.6722], ["Sr", 0.1525, 0.6283, 0.5212], ["Zr", 0.6886, 0.2536, 0.6737], ["O", 0.5442, 0.129, 0.6108], ["Zr", 0.2964, 0.3262, 0.3178], ["Zr", 0.3878, 0.1704, 0.5894], ["O", 0.1331, 0.1369, 0.3427], ["O", 0.3583, 0.2155, 0.3834], ["Zr", 0.5571, 0.2899, 0.7819], ["Sr", 0.9441, 0.6987, 0.6296], ["O", 0.7964, 0.2311, 0.3687], ["O", 0.119, 0.2941, 0.2858], ["Zr", 0.4881, 0.767, 0.4824], ["O", 0.425, 0.4615, 0.666], ["O", 0.5307, 0.1276, 0.7346], ["O", 0.8072, 0.585, 0.4726], ["O", 0.0384, 0.6305, 0.8174], ["O", 0.2055, 0.4234, 0.7941], ["O", 0.31, 0.976, 0.5614], ["Sr", 0.0129, 0.2382, 0.3913], ["Zr", 0.0058, 0.4195, 0.6419], ["O", 0.2072, 0.1451, 0.5799], ["O", 0.2046, 0.4912, 0.6556], ["O", 0.7405, 0.3009, 0.7648], ["O", 0.2836, 0.3993, 0.558], ["O", 0.5593, 0.8621, 0.5641], ["O", 0.3293, 0.7634, 0.3254], ["Zr", 0.8466, 0.0826, 0.6586], ["Zr", 0.3671, 0.4623, 0.7451], ["O", 0.0721, 0.6033, 0.6177], ["H", 0.1289, 0.3679, 0.2665], ["H", 0.6694, 0.6416, 0.2614], ["H", 0.3152, 0.0556, 0.2723], ["H", 0.0758, 0.8747, 0.2585], ["H", 0.7195, 0.8758, 0.8828], ["H", 0.948, 0.3655, 0.8514], ["H", 0.5307, 0.1284, 0.8683], ["H", 0.3158, 0.7578, 0.8716]]}, "structure_after_r2scan": {"lattice_angstrom": [[12.271, 0.0, 0.0], [-6.135, 10.627, 0.0], [0.0, 0.0, 23.508]], "sites_fractional": [["Mo", 0.1338, 0.6383, 0.057], ["Te", 0.8002, 0.3055, 0.9797], ["Te", 0.8026, 0.304, 0.1332], ["Mo", 0.2998, 0.9712, 0.0579], ["Te", 0.9661, 0.6376, 0.9808], ["Te", 0.9674, 0.6373, 0.1345], ["Mo", 0.1354, 0.1382, 0.0545], ["Te", 0.7987, 0.799, 0.9821], ["Te", 0.7999, 0.8045, 0.1345], ["Mo", 0.2997, 0.4707, 0.0558], ["Te", 0.9646, 0.1362, 0.9793], ["Te", 0.9682, 0.1384, 0.129], ["Mo", 0.4659, 0.8046, 0.0571], ["Te", 0.134, 0.4731, 0.9791], ["Te", 0.134, 0.471, 0.133], ["Mo", 0.4654, 0.3039, 0.0571], ["Te", 0.133, 0.9684, 0.9797], ["Te", 0.1345, 0.9741, 0.1331], ["Mo", 0.6323, 0.6353, 0.059], ["Te", 0.3015, 0.305, 0.9784], ["Te", 0.2979, 0.3038, 0.1326], ["Mo", 0.7973, 0.968, 0.0562], ["Te", 0.4692, 0.6389, 0.9806], ["Te", 0.4641, 0.6366, 0.134], ["Mo", 0.6346, 0.138, 0.057], ["Te", 0.2999, 0.8065, 0.981], ["Te", 0.2999, 0.8045, 0.1343], ["Mo", 0.8002, 0.4703, 0.0577], ["Te", 0.4655, 0.1367, 0.9816], ["Te", 0.4676, 0.1384, 0.134], ["Mo", 0.967, 0.8038, 0.0582], ["Te", 0.6334, 0.4709, 0.9812], ["Te", 0.6319, 0.4671, 0.1346], ["Mo", 0.9678, 0.3066, 0.0556], ["Te", 0.632, 0.9706, 0.9801], ["Te", 0.6328, 0.9702, 0.1337], ["O", 0.7238, 0.6056, 0.2763], ["O", 0.6221, 0.9912, 0.3496], ["Zr", 0.0383, 0.2564, 0.775], ["O", 0.2031, 0.2516, 0.7314], ["O", 0.7237, 0.1119, 0.7054], ["Zr", 0.8981, 0.968, 0.8082], ["O", 0.9174, 0.6584, 0.7373], ["O", 0.7179, 0.3252, 0.2661], ["Zr", 0.1064, 0.2699, 0.5517], ["Sr", 0.8516, 0.4506, 0.3991], ["Zr", 0.6734, 0.625, 0.4873], ["O", 0.8147, 0.9812, 0.5837], ["Zr", 0.1899, 0.582, 0.8039], ["Zr", 0.6761, 0.1117, 0.4298], ["O", 0.385, 0.1327, 0.8037], ["O", 0.7374, 0.8234, 0.7732], ["Zr", 0.697, 0.2254, 0.5476], ["O", 0.9162, 0.871, 0.4989], ["Zr", 0.7023, 0.8662, 0.3744], ["O", 0.4201, 0.3525, 0.7916], ["O", 0.4745, 0.616, 0.5314], ["O", 0.8066, 0.1589, 0.4953], ["O", 0.8624, 0.4358, 0.6822], ["O", 0.9929, 0.3969, 0.8172], ["O", 0.0374, 0.1751, 0.6278], ["O", 0.9346, 0.8228, 0.8102], ["O", 0.4319, 0.1862, 0.5013], ["O", 0.5912, 0.3498, 0.6991], ["Zr", 0.8971, 0.4904, 0.7662], ["Zr", 0.0804, 0.797, 0.7798], ["Zr", 0.2016, 0.0371, 0.3792], ["Zr", 0.1296, 0.0916, 0.6702], ["O", 0.4992, 0.0921, 0.4055], ["O", 0.3704, 0.8359, 0.5001], ["O", 0.5198, 0.7019, 0.653], ["Zr", 0.967, 0.7562, 0.4594], ["O", 0.7887, 0.8584, 0.3045], ["Zr", 0.337, 0.601, 0.3569], ["O", 0.002, 0.8773, 0.2648], ["O", 0.044, 0.3926, 0.5632], ["O", 0.1565, 0.3336, 0.4695], ["Zr", 0.0872, 0.977, 0.5417], ["Zr", 0.6816, 0.1031, 0.789], ["O", 0.5192, 0.456, 0.463], ["O", 0.6944, 0.6318, 0.5739], ["O", 0.6874, 0.2899, 0.4649], ["O", 0.6404, 0.4007, 0.3666], ["O", 0.063, 0.7926, 0.5324], ["Zr", 0.6165, 0.4683, 0.6321], ["O", 0.4403, 0.3259, 0.2739], ["Zr", 0.3682, 0.5538, 0.6134], ["O", 0.0191, 0.0997, 0.5105], ["Zr", 0.4441, 0.9227, 0.5896], ["Zr", 0.8789, 0.7569, 0.326], ["O", 0.2664, 0.8722, 0.7965], ["Zr", 0.5208, 0.2959, 0.4334], ["Zr", 0.3418, 0.4595, 0.476], ["O", 0.3417, 0.6651, 0.7425], ["O", 0.7956, 0.9351, 0.8788], ["O", 0.521, 0.7211, 0.3957], ["O", 0.0308, 0.9318, 0.6253], ["O", 0.9602, 0.6418, 0.3296], ["Zr", 0.1387, 0.705, 0.3618], ["Zr", 0.6234, 0.4072, 0.2841], ["Zr", 0.6704, 0.7968, 0.6013], ["O", 0.1603, 0.0089, 0.7523], ["O", 0.7182, 0.4918, 0.7978], ["O", 0.3515, 0.5107, 0.2913], ["O", 0.6395, 0.9349, 0.4514], ["O", 0.5547, 0.0613, 0.5126], ["O", 0.7219, 0.6345, 0.6828], ["O", 0.6059, 0.184, 0.8491], ["O", 0.0776, 0.134, 0.8307], ["O", 0.1576, 0.8102, 0.6989], ["Zr", 0.2474, 0.1736, 0.7976], ["O", 0.1984, 0.0137, 0.4661], ["Zr", 0.7098, 0.1599, 0.2907], ["O", 0.7052, 0.3751, 0.5959], ["O", 0.0326, 0.8584, 0.3823], ["Zr", 0.3428, 0.9953, 0.7324], ["O", 0.8144, 0.2307, 0.6139], ["Zr", 0.5675, 0.7858, 0.736], ["O", 0.6856, 0.7946, 0.5028], ["O", 0.5415, 0.614, 0.7678], ["O", 0.7725, 0.7358, 0.4014], ["O", 0.9596, 0.0578, 0.7244], ["O", 0.3275, 0.7128, 0.5996], ["Zr", 0.7532, 0.6616, 0.7646], ["Zr", 0.4326, 0.958, 0.3361], ["O", 0.9733, 0.2836, 0.7046], ["O", 0.2821, 0.9978, 0.305], ["O", 0.0577, 0.6536, 0.437], ["O", 0.4762, 0.3556, 0.5841], ["O", 0.5202, 0.0631, 0.2711], ["O", 0.274, 0.8953, 0.3981], ["O", 0.3235, 0.4281, 0.3893], ["Sr", 0.9676, 0.0607, 0.2643], ["O", 0.0859, 0.5518, 0.7282], ["O", 0.5698, 0.919, 0.7866], ["O", 0.8572, 0.1314, 0.8055], ["O", 0.3158, 0.1112, 0.6719], ["O", 0.819, 0.126, 0.2497], ["O", 0.71, 0.899, 0.6761], ["Zr", 0.235, 0.6976, 0.6759], ["Zr", 0.3648, 0.9954, 0.4761], ["Zr", 0.8281, 0.9908, 0.4962], ["O", 0.3103, 0.6828, 0.8645], ["O", 0.8562, 0.0182, 0.4069], ["O", 0.3188, 0.6074, 0.4548], ["O", 0.1477, 0.5477, 0.3603], ["O", 0.3952, 0.8943, 0.6742], ["Sr", 0.1573, 0.6328, 0.5238], ["Zr", 0.6942, 0.256, 0.6765], ["O", 0.5506, 0.1335, 0.613], ["Zr", 0.3021, 0.3305, 0.3183], ["Zr", 0.3925, 0.1735, 0.5914], ["O", 0.1388, 0.1404, 0.343], ["O", 0.3635, 0.2178, 0.3855], ["Zr", 0.5643, 0.2933, 0.7843], ["Sr", 0.9517, 0.704, 0.6336], ["O", 0.8025, 0.2345, 0.3698], ["O", 0.1239, 0.2973, 0.2857], ["Zr", 0.4928, 0.7698, 0.4842], ["O", 0.4311, 0.465, 0.6684], ["O", 0.5385, 0.1311, 0.7365], ["O", 0.812, 0.5883, 0.4734], ["O", 0.0479, 0.6344, 0.8205], ["O", 0.2123, 0.4267, 0.7964], ["O", 0.3159, 0.9795, 0.5634], ["Sr", 0.0199, 0.243, 0.3908], ["Zr", 0.0126, 0.4238, 0.6448], ["O", 0.2128, 0.1483, 0.5819], ["O", 0.2118, 0.4953, 0.6572], ["O", 0.7463, 0.3039, 0.7682], ["O", 0.2885, 0.402, 0.5595], ["O", 0.5639, 0.865, 0.5656], ["O", 0.3342, 0.7664, 0.3288], ["Zr", 0.8525, 0.0874, 0.6602], ["Zr", 0.3739, 0.4645, 0.7476], ["O", 0.079, 0.6081, 0.6208], ["H", 0.1327, 0.3703, 0.2659], ["H", 0.6812, 0.6452, 0.2586], ["H", 0.3187, 0.0567, 0.2738], ["H", 0.084, 0.8863, 0.2596], ["H", 0.7067, 0.8772, 0.8755], ["H", 0.9554, 0.3695, 0.8544], ["H", 0.5276, 0.1262, 0.8677], ["H", 0.3604, 0.7728, 0.8593]]}, "definitions": "The barrier for holes is the channel's valence edge less the insulator's, and that for electrons is the insulator's conduction edge less the channel's. By our own rule, the glass's valence edge passes over one filled level for every 20 anions, which in oxides usually puts it 0.2 to 0.7 eV under the highest, and with nitrogen can put it further. Its conduction edge passes over up to as many empty levels that are spread over fewer than ten atoms.", "run_times": ["r²SCAN and HSE06 on the channel in our DFT code, 2 runs (3 to 12 atoms): 17 to 235 s each on 16 vCPUs (AMD EPYC, Intel Xeon).", "melt, quench and vibrations of the glass with PET-MAD, 6 runs (99 atoms): 1,407 to 3,397 s each on 4 vCPUs (AMD EPYC).", "r²SCAN relaxation of the glass in our DFT code, 6 runs (99 atoms): 95 to 653 s each on 16 vCPUs (AMD EPYC, Intel Xeon).", "levels of the glass in our DFT code, once with HSE06 and twice with dielectric-dependent PBE0, 6 runs (99 atoms): 239 to 383 s each on 16 vCPUs (AMD EPYC, Intel Xeon).", "melt and quench of the film with PET-MAD, 16 runs (148 atoms): 1,326 to 3,164 s each on 4 vCPUs (AMD EPYC, Intel Xeon).", "relaxation of the sheet on the film with PET-MAD and D3, 16 runs (184 atoms): 489 to 826 s each on 4 vCPUs (AMD EPYC).", "r²SCAN+rVV10 relaxation of the stack in our DFT code, 16 runs (184 atoms): 128 to 544 s each on 16 vCPUs (AMD EPYC, Intel Xeon)."]}